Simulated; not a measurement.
{"formula": "KTbS2", "space_group": "R-3m", "property": "lattice thermal conductivity", "of": {"temperature_K": 600}, "method": {"name": "the phonons' Boltzmann equation with three-phonon, four-phonon and isotope scattering, and wave-like tunnelling between branches, on forces from r²SCAN+rVV10", "program": "Our DFT code, phono3py 4.13 and FourPhonon 1.3, with our own scripts for the force constants", "known_error": "In our test of r²SCAN near 300 K on 44 crystals that are bonded in three dimensions, it lay typically 13% above single crystals' measured values and 50% above polycrystals', and one in ten was off by a factor of 2."}, "notes": ["The conductivity is a mean over directions, for the perfect lattice as it is at 0 K, whether or not that survives to this temperature.", "The force constants were fitted to the forces in 108 randomly displaced supercells, with Born charges found by perturbation theory in our DFT code with r²SCAN.", "The strongest bonds set the cubic forces' share, which says little of a loosely held atom.", "The carriers' medians are weighted by the heat that each mode carries, and that of the free path needn't be the product of the other two. These medians follow whichever modes still carry the heat, so more scattering can raise them.", "Branches are counted from the lowest at each wavevector.", "The phonons' mesh has 3,969 wavevectors, and a listed mode's share of the heat is that of all its equivalent wavevectors together. The modes nearest Γ also stand for the longer waves that the mesh misses, so their shares, and those of the lowest frequencies, depend on the mesh.", "Tunnelling between branches is in the conductivity, and is left out of the shares of the heat and of the medians.", "The 4f levels of Tb, which scatter phonons and hold heat in a real crystal, are left out.", "Wavevectors q are in the reciprocal axes of the conventional cell.", "Our tests of these vibrations against measurement had no crystal with a partly filled 4f shell in the core.", "The remaining notes are on the crystal's structure and ground state.", "Tb is calculated as trivalent, with its 4f electrons held in the core, so their moment and levels are left out. Its PAW file is pslibrary's, regenerated with an added f projector that was set by agreement with VASP.", "The gap in r²SCAN+rVV10 is usually too narrow, but the 4f levels that are left out, above all Pr's and Tb's, can really lie inside a wide gap, and make the real one narrower still."], "structure": {"cell": {"a": 4.037, "c": 21.801}, "sites": [["K", "3a", 0, 0, 0], ["Tb", "3b", 0, 0, 0.5], ["S", "6c", 0, 0, 0.2351]], "relaxed_in": "r²SCAN+rVV10", "starting_structure": "a measured one from the Crystallography Open Database"}, "values": {"conductivity_W_per_m_K": 2.4, "conductivity_by_axis_W_per_m_K": {"a": 2.9, "b": 2.9, "c": 1.4}, "isotopically_pure_conductivity_W_per_m_K": 2.4, "conductivity_in_100_nm_grains_W_per_m_K": 1.9, "conductivity_by_axis_within_one_100_nm_grain_W_per_m_K": {"a": 2.4, "b": 2.4, "c": 0.97}, "frequency_below_which_heat_is_carried_in_100_nm_grains_cm-1": {"50%": 73, "90%": 132}, "percent_of_heat_by_the_lowest_three_branches_in_100_nm_grains": 82, "lattice_thermal_diffusivity_mm2_per_s": 1.5, "isochoric_heat_capacity_MJ_per_m3_K": 1.59, "heat_carriers": {"median_free_path_nm": 12, "median_speed_km_per_s": 2.3, "median_lifetime_ps": 5.2, "percent_of_heat_capacity_that_carries_half_the_heat": 2.7}, "frequency_below_which_heat_is_carried_cm-1": {"50%": 64, "90%": 125}, "percent_of_heat_by_frequency_cm-1": {"0 to 20": 10, "20 to 40": 19, "40 to 60": 17, "60 to 80": 20, "80 to 100": 16, "100 to 120": 7, "120 to 140": 5, "140 to 160": 2, "over 160": 5}, "percent_of_heat_by_branch": {"1": 25, "2": 30, "3": 31, "4": 5, "5": 3, "6": 2, "7 to 12": 5}, "modes_that_carry_the_most_heat": [{"branch": 3, "at": "q = (1/21, 0, 0)", "equivalent_wavevectors": 6, "frequency_cm-1": 23, "speed_km_per_s": 5.0, "lifetime_ps": 27, "percent_of_heat": 3.0}, {"branch": 2, "at": "q = (1/21, 0, 1/3)", "equivalent_wavevectors": 6, "frequency_cm-1": 18, "speed_km_per_s": 2.8, "lifetime_ps": 78, "percent_of_heat": 2.6}, {"branch": 1, "at": "q = (0, 1/21, 1/3)", "equivalent_wavevectors": 6, "frequency_cm-1": 19, "speed_km_per_s": 2.8, "lifetime_ps": 68, "percent_of_heat": 2.3}, {"branch": 3, "at": "q = (0, 0, 1/3)", "equivalent_wavevectors": 2, "frequency_cm-1": 22, "speed_km_per_s": 4.2, "lifetime_ps": 62, "percent_of_heat": 2.2}, {"branch": 1, "at": "q = (1/21, 0, 1/3)", "equivalent_wavevectors": 6, "frequency_cm-1": 16, "speed_km_per_s": 2.3, "lifetime_ps": 69, "percent_of_heat": 1.6}, {"branch": 2, "at": "q = (1/21, 0, 0)", "equivalent_wavevectors": 6, "frequency_cm-1": 13, "speed_km_per_s": 3.0, "lifetime_ps": 36, "percent_of_heat": 1.5}, {"branch": 3, "at": "q = (0, 1/21, 1/3)", "equivalent_wavevectors": 6, "frequency_cm-1": 29, "speed_km_per_s": 4.2, "lifetime_ps": 16, "percent_of_heat": 1.2}, {"branch": 3, "at": "q = (1/21, 1/21, 0)", "equivalent_wavevectors": 6, "frequency_cm-1": 38, "speed_km_per_s": 4.8, "lifetime_ps": 14, "percent_of_heat": 1.1}], "heat_capacity_weighted_anharmonic_linewidth_percent_of_frequency": 3.4, "cubic_forces_at_classical_thermal_displacements_percent_of_harmonic": 28, "four_phonon_percent_of_heat_carrying_phonons_scattering": 13, "tunnelling_percent_of_conductivity": 4}, "ground_state": {"method": "r²SCAN+rVV10", "program": "our DFT code", "energy_above_hull_meV_per_atom": 0, "magnetic_order_without_4f_moments": "none"}, "notes_on_the_results": {"notes": ["The conductivity would be 17% higher without four-phonon scattering, and 1% lower in the relaxation-time approximation.", "Our own correction for the longest sound waves, which phono3py's mesh samples poorly, gives 7% of the conductivity.", "The grains' walls are taken to scatter every phonon. The conductivity in grains includes 0.11 W/(m K) of tunnelling, which was calculated again with the walls' scattering added to the modes' widths. The values by axis within one grain include tunnelling.", "Tunnelling isn't calculated again for the mean values without four-phonon scattering and with one isotope of each element, but is held at 0.11 W/(m K).", "By the fitted force constants, the lowest optical mode at Γ is 104 cm⁻¹, moving the atoms mostly perpendicular to c, with 76% of its kinetic energy on K and 24% on Tb; and the lowest mode of the waves that double the cell, at q = (0, 0, 3/2), is 43 cm⁻¹, moving the atoms mostly perpendicular to c, with 80% of its kinetic energy on Tb and 20% on S. A mode can be low because its atoms are heavy, so these shares needn't show which atom is held most loosely.", "A separate calculation of its harmonic spectrum, by frozen waves, found no imaginary mode at its own wavevectors."]}, "run_times": {"this_property": ["Drawing of randomly displaced supercells: 1 s on 4 vCPUs (Intel Xeon).", "Our DFT code, r²SCAN+rVV10 single point, 48 runs: from 7 s (32 atoms, 2×2×2 k-mesh) to 26 s (32 atoms, 24 k-points) on 16 vCPUs (AMD EPYC), summing to 8.8 min.", "Our DFT code, r²SCAN+rVV10 single point, 64 runs: from 8 s (16 atoms, 2×2×2 k-mesh) to 23 s (24 atoms, 12 k-points) on 4 vCPUs (AMD EPYC), summing to 18 min.", "Our DFT code, r²SCAN DFPT permittivity and Born charges with their ground state (4 atoms, 108 k-points, 256-point k-mesh for the field's response in a reduced basis, 400-point k-mesh for the sum of the electric susceptibility): 77 s on 4 vCPUs (AMD EPYC).", "phono3py and FourPhonon, phonon Boltzmann transport with three-phonon scattering and randomly sampled four-phonon processes, after a fit of force constants to given forces (4 atoms, 3,969 three-phonon q-points): 2.9 min on 16 vCPUs (AMD EPYC).", "Together these used 4.4 vCPU-hours."]}}